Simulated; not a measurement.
{"film": "amorphous In–Zn oxide (In:Zn = 2:1)", "defect": "an oxygen vacancy", "method": "Plane-wave PAW DFT in VASP 6.6.1, with the potentials In_d, Ga_d_GW, Zn, O and H, at 450 eV, in a periodic amorphous cell of about 72 metal atoms, made self-consistent at the one k-point (¼, ¼, ¼). Each run begins with a rough one in PBEsol, which in a charged cell gives a BRMIX warning, as it starts from neutral atoms. Every run is a single point at a structure that r²SCAN relaxed in our DFT code, in a cell that a learned potential had quenched. A defect's structure is a minimum from a search about one site. It needn't be the lowest there, nor its charge the stable one. The cell has one defect for about 100 O, and a uniform background cancels any charge. Its O are matched to the perfect film's by the least movement, which also names any vacant site, and a distance from the defect is from the nearest of that site and its H. r²SCAN and LAK are meta-GGAs, and HSE06 is a screened hybrid. A hyperfine coupling, as ESR or ENDOR sees it, is between the cell's one unpaired electron and a nucleus, with the atoms at rest, scalar relativity and no spin–orbit coupling. It has an isotropic (Fermi contact) part and a dipolar one, and its principal values include both. The core's polarisation is included for O, and left out for the metals. The nuclear g-factors are 5.586 for ¹H, −0.758 for ¹⁷O, 1.231 for ¹¹⁵In, 1.344 for ⁶⁹Ga and 0.350 for ⁶⁷Zn, from PySCF's table. An atom's spin is that within its own sphere, so the atoms' spins add up to less than one, and H's small sphere holds only about 37% of a neutral H atom's. The spread is the share of the atoms over which the spin lies, by the participation ratio of their spins' sizes. The pattern's standard deviation is that in field of all the ESR lines together, resolved splittings included, from the couplings of all the cell's In, Ga and H, taken as those isotopes, over all directions, at a g of 2 and in a much greater field. It isn't one line's width, and where one nucleus gives most of it, ESR may see separate lines. In, Ga and Zn count as bonded to O within 2.65, 2.35 and 2.5 Å, and to H within 2.45, 2.2 and 2.25, and H to O within 1.3.", "film's_making": "The film is modelled by 8 cubic, periodic and stoichiometric cells of 168 atoms, with no surface and no hydrogen of their own. A learned potential cooled each from a melt, at 30 K/ps from 1,900 to 700 K, at no pressure. Most compositions were cooled more slowly, but those like this one then tend to crystallise. r²SCAN relaxed the cells to zero pressure, though a cube keeps a shear stress of about 1 GPa, and aged them: it put a vacancy (neutral, and +2) or a proton at each O, or a hydride beside each metal atom, relaxed, undid that and relaxed again, and kept any form that was over 0.04 eV lower with no O–O or metal–metal bond. A wider search can still find lower ones. A sputtered or ALD film isn't made so, and its structure may differ.", "known_errors": "Such a form is almost never the stable one, and many sites have none. Of about 2,100, 99% lay over the mean of the two neighbouring charges in HSE06, and a neutral H atom by 1.7 to 3.2 eV. In eight small radicals in r²SCAN, each element's largest principal values were on average within 3% of those of PySCF with all electrons. In another, whose spin lies in a p orbital of O, r²SCAN's isotropic part there was 50% too large, and HSE06's 4%. At a Zn with spin in its d shell, the core's term that is left out can exceed the isotropic coupling. In six defects' cells in r²SCAN, four k-points moved the largest isotropic coupling by at most 3%, though in three the gap closed, so a larger cell, which wasn't tried, might not hold the electron so. LAK's and HSE06's values are at r²SCAN's structure, and would differ at their own. No second code has repeated a film.", "lab_check": "Against the largest principal values at ten nuclei, of interstitial Zn in ZnSe, H in CaF₂, muonium in MgO and the radicals ZnH, GaO and InO, HSE06's median miss was 5%, with eight within 30%, which passes our bars of 15% and three quarters. r²SCAN's was 5%, and LAK's 6%. But the only Ga and In among them, in GaO and InO, were 46 and 68% too small in HSE06, 30 and 44% in r²SCAN, and 10 and 12% in LAK. We found no measured coupling of a vacancy, or in a film.", "series": "Hyperfine couplings: oxygen vacancies in amorphous In–Zn oxide (In:Zn = 2:1)", "cell": {"name": "cell 6, site 77", "atoms_with_no_defect": "In48 Zn24 O96", "side_Å": 13.01, "film's_density_g/cm³": 6.48}, "charge": "+1", "metals_about_the_vacant_site_in_the_perfect_film": "InZn2", "atoms_within_4_Å_of_the_defect_or_described_below,_by_their_numbers_in_this_cell,_xyz_in_Å": "the vacant site: 0.00 0.00 0.00; Zn 71: -0.05 -0.50 1.77; In 41: -1.12 1.72 0.27; Zn 49: 2.12 0.42 -1.21; O 140: 0.62 0.54 -2.57; O 99: 0.92 -2.13 1.46; O 125: 2.12 -1.57 -1.25; O 112: 2.45 1.77 0.07; O 147: -2.93 0.58 0.53; O 118: -1.98 1.66 -1.68; O 101: -1.48 -1.73 2.62; In 36: -3.10 -0.23 -1.56; In 28: 0.78 -1.56 -3.02; O 84: -0.10 0.46 3.49; O 130: -0.05 3.54 0.03; Zn 64: -0.45 2.13 -2.80; O 152: -2.96 -2.03 -0.45; In 22: 1.29 -3.42 -0.23; O 113: -1.55 -1.52 -2.95; In 19: -3.14 -1.23 1.56; Zn 51: 1.62 3.22 1.06; In 27: -1.58 -3.15 -1.57; O 76: -1.91 2.81 2.01; O 95: 2.85 -0.13 2.76; In 26: -3.50 2.56 -2.96", "electrons": "one more than O²⁻, OH⁻, H⁻ and H₂ need", "spin's_spread": {"r²SCAN": 0.048, "LAK": 0.047, "HSE06": 0.041}, "atom_with_the_most_spin_in_its_sphere": {"r²SCAN": "In 41", "LAK": "In 41", "HSE06": "In 41"}, "nuclei,_which_are_any_H_and_the_atoms_with_the_most_spin_or_contact_density": [{"nucleus": "¹¹⁵In of atom 41", "neighbours": "O at 2.12, 2.14, 2.16 and 2.20 Å; nearest metal Zn at 2.88 Å", "from_the_defect_Å": 2.07, "in_the_perfect_film": "O at 2.04, 2.14, 2.16, 2.16 and 2.17 Å; nearest metal Zn at 3.18 Å", "moved_from_there_Å": 0.04, "spin_in_s,_p_and_d": {"r²SCAN": "0.076 0.084 0.010", "LAK": "0.080 0.093 0.007", "HSE06": "0.093 0.087 0.011"}, "isotropic_coupling_MHz": {"r²SCAN": 2287, "LAK": 2283, "HSE06": 2556}, "principal_values_MHz": {"r²SCAN": [2196, 2200, 2464], "LAK": [2186, 2190, 2472], "HSE06": [2456, 2461, 2751]}}, {"nucleus": "⁶⁷Zn of atom 71", "neighbours": "O at 1.92, 1.97 and 2.07 Å; nearest metal Zn at 2.70 Å", "from_the_defect_Å": 1.84, "in_the_perfect_film": "O at 1.87, 1.98, 2.08 and 2.11 Å; nearest metal Zn at 2.71 Å", "moved_from_there_Å": 1.41, "spin_in_s,_p_and_d": {"r²SCAN": "0.039 0.053 0.011", "LAK": "0.042 0.055 0.010", "HSE06": "0.042 0.053 0.009"}, "isotropic_coupling_MHz": {"r²SCAN": 174, "LAK": 176, "HSE06": 177}, "principal_values_MHz": {"r²SCAN": [162, 167, 194], "LAK": [163, 168, 197], "HSE06": [166, 169, 197]}}, {"nucleus": "¹⁷O of atom 147", "neighbours_(and_how_many_O_each_metal_has)": "In at 2.09 Å (5 O), In at 2.16 Å (4 O), In at 2.19 Å (5 O), In at 2.24 Å (6 O)", "from_the_defect_Å": 3.03, "in_the_perfect_film": "In at 2.07 Å (5 O), In at 2.13 Å (6 O), In at 2.17 Å (5 O), In at 2.25 Å (5 O)", "moved_from_there_Å": 0.11, "spin_in_s,_p_and_d": {"r²SCAN": "0.005 0.085 0.000", "LAK": "0.005 0.085 0.000", "HSE06": "0.006 0.084 0.000"}, "isotropic_coupling_MHz": {"r²SCAN": -42.3, "LAK": -45.9, "HSE06": -43.7}, "principal_values_MHz": {"r²SCAN": [-25.9, -26.0, -75.0], "LAK": [-30.6, -30.7, -76.6], "HSE06": [-27.1, -27.3, -76.6]}}, {"nucleus": "¹⁷O of atom 84", "neighbours_(and_how_many_O_each_metal_has)": "Zn at 1.96 Å (4 O), Zn at 1.97 Å (3 O), In at 2.19 Å (6 O), In at 2.41 Å (6 O)", "from_the_defect_Å": 3.52, "in_the_perfect_film": "Zn at 1.89 Å (4 O), In at 2.16 Å (6 O), In at 2.21 Å (6 O)", "moved_from_there_Å": 0.14, "spin_in_s,_p_and_d": {"r²SCAN": "0.004 0.050 0.000", "LAK": "0.004 0.052 0.000", "HSE06": "0.004 0.046 0.000"}, "isotropic_coupling_MHz": {"r²SCAN": -30.2, "LAK": -33.4, "HSE06": -29.0}, "principal_values_MHz": {"r²SCAN": [-20.4, -20.6, -49.6], "LAK": [-24.0, -24.1, -52.1], "HSE06": [-19.8, -20.0, -47.3]}}, {"nucleus": "¹¹⁵In of atom 19", "neighbours": "O at 2.03, 2.05, 2.09, 2.18 and 2.30 Å; nearest metal In at 3.13 Å", "from_the_defect_Å": 3.71, "in_the_perfect_film": "O at 2.07, 2.08, 2.09, 2.19 and 2.34 Å; nearest metal In at 3.23 Å", "moved_from_there_Å": 0.18, "spin_in_s,_p_and_d": {"r²SCAN": "-0.001 -0.001 0.000", "LAK": "-0.001 -0.002 0.000", "HSE06": "-0.001 -0.001 0.000"}, "isotropic_coupling_MHz": {"r²SCAN": -29.6, "LAK": -34.2, "HSE06": -26.6}, "principal_values_MHz": {"r²SCAN": [-28.8, -29.0, -30.9], "LAK": [-33.1, -33.5, -35.9], "HSE06": [-25.9, -26.2, -27.7]}}, {"nucleus": "¹¹⁵In of atom 26", "neighbours": "O at 2.08, 2.13, 2.13, 2.18, 2.25 and 2.49 Å; nearest metal Zn at 3.09 Å", "from_the_defect_Å": 5.25, "in_the_perfect_film": "O at 2.07, 2.12, 2.12, 2.14 and 2.28 Å; nearest metal Zn at 3.20 Å", "moved_from_there_Å": 0.38, "spin_in_s,_p_and_d": {"r²SCAN": "0.001 0.001 0.000", "LAK": "0.001 0.001 0.000", "HSE06": "0.001 0.001 0.000"}, "isotropic_coupling_MHz": {"r²SCAN": 36.6, "LAK": 30.1, "HSE06": 35.1}, "principal_values_MHz": {"r²SCAN": [35.2, 35.4, 39.1], "LAK": [28.7, 28.8, 32.8], "HSE06": [33.7, 33.8, 37.7]}}], "ESR_pattern's_standard_deviation_mT": {"whole": {"r²SCAN": 235.1, "LAK": 234.7, "HSE06": 262.7}, "without_the_nucleus_that_adds_most": {"r²SCAN": 5.9, "LAK": 5.7, "HSE06": 5.6}}, "run_times": ["r²SCAN single point with spin, and hyperfine couplings, in VASP (167 atoms): 2,885 s on 16 vCPUs (AMD EPYC).", "LAK single point with spin, and hyperfine couplings, in VASP (167 atoms): 1,969 s on 16 vCPUs (AMD EPYC).", "HSE06 single point with spin, and hyperfine couplings, in VASP (167 atoms): 3,754 s on 32 vCPUs (Intel Xeon)."]}